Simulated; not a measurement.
{"formula": "Cs2PbF5", "space_group": "Immm", "property": "optical response and colour of a metal", "method": {"name": "r²SCAN", "program": "dft", "known_error": "In our tests on 21 metals, its reflectance near 633 nm missed the measured one by 4 percentage points in the median, but by 19 to 28 in copper, TiN and AuAl₂, and in an earlier test by 38 in VN."}, "notes": ["The spectrum is that of independent particles, without local fields or spin–orbit coupling. The free electrons' damping isn't calculated, but taken as 0.1 eV. The transitions between bands are smeared by 0.1 eV, and their lifetimes, which would smooth peaks and dips, are left out.", "A reflectance is a flat surface's at normal incidence, and the colour is that of its mirror reflection in daylight. They and ε are means over polarisations. The film is free-standing and has that mean ε, and the sunlight is AM1.5G. The sphere is far smaller than the wavelength, and a value for a range is a mean over photon energy. The dip is the lowest clear local minimum from 390 to 750 nm, and its place is only rough.", "The lowest plasmon is taken as the first energy at which ε₁ rises through zero with an ε₂ under 2, or under 5 if that zero is sharp. The strongest peak of energy loss can lie far higher."], "caution": "Some of these results are doubtful; see the notes after them.", "structure": {"cell": {"a": 4.536, "b": 6.771, "c": 12.739}, "sites": [["Cs", "4i", 0, 0, 0.33], ["Pb", "2a", 0, 0, 0], ["F", "2b", 0, 0.5, 0.5], ["F", "8l", 0, 0.2282, 0.1261]], "relaxed_in": "r²SCAN", "starting_structure": "a calculated one from the Alexandria database"}, "values": {"unscreened_plasma_energy_of_free_electrons_eV": 1.52, "least_unscreened_plasma_energy_over_polarisations_eV": 0.06, "polarisation_of_plasmon_and_onset": "along a", "lowest_plasmon_eV": 1.71, "interband_onset_eV": 4.37, "width_of_clear_window_above_plasmon_eV": 2.66, "reflectance_percent": {"450 nm": 5, "550 nm": 4, "633 nm": 5, "650 nm": 5}, "permittivity_at_633_nm": {"ε1": 2.0, "ε2": 0.03}, "dip_in_reflectance": {"wavelength_nm": 570, "reflectance_percent": 4}, "interband_ε2": {"0.5 eV": 0.0, "0.75 eV": 0.0, "1 eV": 0.0, "1.25 eV": 0.0, "1.5 eV": 0.0, "2 eV": 0.0, "3 eV": 0.02, "5 eV": 1.6}, "colour_CIELAB": {"L*": 25, "a*": 3, "b*": -4, "C*": 5}, "sunlight_absorbed_by_an_opaque_piece_percent": 82, "daylight_through_a_10_nm_film_percent": 99, "width_of_hyperbolic_range_eV": 1.35, "absorption_of_a_small_sphere_in_water_um2_per_um3": {"400 to 700 nm": 0.27, "700 to 1350 nm": 12}, "mean_interband_ε2_from_800_to_2500_nm": 0.0}, "ground_state": {"method": "r²SCAN", "program": "dft", "energy_above_hull_meV_per_atom": 71, "magnetic_order": "none"}, "notes_on_the_results": {"notes": ["The free electrons' plasma energy is 1.52 eV (2.6 along a, 0.1 along b and 0.1 along c). The plasmon is given for light polarised along a, where the crystal conducts best. With the transitions between bands, the lowest plasmon lies at 1.71 eV, where that polarisation's ε₁ rises through zero and ε₂, with the free electrons' part, is 0.14. By axis, the lowest plasmons are: 1.71 eV along a, none under 8 eV along b and none under 8 eV along c.", "Up to 8 eV, the mean ε₂ of the transitions between bands has local peaks of 1.6 at 5.0 eV and 0.51 at 7.4 eV. For light polarised along a, the ε₂ of the transitions between bands first reaches 1 at 4.37 eV. It stays under 1 from the plasmon up to 4.37 eV, which is a clear window of 2.66 eV.", "At 633 nm, depending on the polarisation, it reflects 2% along a, 6% along b and 6% along c, a contrast of 4 points.", "Between 0.5 and 5 eV, a small sphere of it in water absorbs with its most prominent peak at 1.09 eV, where its cross-section for each volume is 72 μm² per μm³ and ε is −3.5 + 0.53i for the polarisation that absorbs most. The sphere's plasmon needs ε₁ near −3.5 and a small ε₂.", "From 0.3 eV, the lowest energy that is looked at, to 1.65 eV the crystal is hyperbolic: ε₁ is negative for one polarisation and positive for another, and in both larger in size than ε₂. The loss matters least at 0.99 eV, where ε is −4.7 + 0.71i along a, 2.6 + 0.00i along b and 2.6 + 0.00i along c. Its upper end is set by the negative ε₁, and just beyond it ε is −0.15 + 0.15i along a.", "Its free electrons move almost only along one direction. Such a metal often opens a gap by a Peierls distortion, which needs a larger cell or less symmetry than the relaxation allows.", "The remaining notes are on the crystal's structure and ground state.", "In our runs, under 1% of the halogen-rich crystals that began from a measured structure were metals without moments. So the real crystal may distort, split its valences or take moments, and have a gap, though HSE06 seldom opened one in such a metal's own structure."]}, "run_times": {"this_property": ["r²SCAN single point with independent-particle optics (8 atoms, 320 k-points, 160-point k-mesh for the optics, 89 bands, k·p interpolation between the k-points): 46 s on 4 vCPUs (Intel Xeon)."]}}